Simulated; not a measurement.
{"material": "amorphous SiO₂/largely crystalline HfO₂ with an oxide layer of 75% Al and 25% Ac", "family": "dipole layers between amorphous silica and largely crystalline hafnia", "design": {"dopant": "Ac", "codopant": "Al", "share": 75}, "added_cations_1e14_per_cm2": {"Ac": 1.81, "Al": 5.44}, "method": "Learned potentials made this structure. NEP89 quenched the two films, and PET-MAD relaxed them, and then, with every mass set to 25 u, melted the middle of the stack at 5000 K, held it at 3200 K for 4.5 ps, cooled it to 1400 K in 9 ps and then to 100 K, and relaxed it. r²SCAN at 500 eV (PAW, Γ point, dipole correction) then relaxed it for up to 12 steps, towards 0.12 eV/Å. Atoms tagged 0 stayed where the potentials put them, and those tagged 2 moved as one body. The undoped stacks' and crystalline oxides' values were calculated beforehand in the DFT code, with the same PAW files. A threshold shift is the vacuum step of a blank, which is the same stack with a layer of HfO₂, less this stack's.", "check_against_measurements": "This method missed its check: for six elements, differences between mean shifts were 0.32 V off, where 0.25 was allowed and predicting no change gives 0.44. That supports a large change's direction, and not its size. The other quantities are unchecked. No measured shift was compared for Ac. Measured with Al alone, in other stacks: +40 mV for each 10¹⁴/cm² (Suarez-Segovia et al., IEEE Electron Device Letters), and +0.12 V for 0.56 nm of its oxide (Zheng et al., IEEE Transactions on Electron Devices, 2022).", "limits": "There is no silicon channel, gate metal or fixed charge, and the layer was put at the interface by hand. The potentials have no explicit long-range electrostatics. PET-MAD's energies favour large dipoles more than r²SCAN's do, so it probably exaggerates differences between layers. The slab's free faces can set its gap. The melt's height is fixed by an assumed volume for each oxide, which the added thickness mostly repeats.", "note": "This is one small glass. Its step scatters from glass to glass by 0.6 to 1.2 V, depending on the layer, so only the mean of many is a prediction. A state's shares are as the DFT code divides it among the atoms, and another division would give other shares.", "zero_of_the_shifts": "The blank only adds HfO₂ to HfO₂, which should shift nothing, yet its vacuum step lies 0.26 ± 0.05 V from that of the stack with no layer, for an unknown cause. So the zero of these shifts is unsure by about that much, and those from the blank were mostly more negative than the measured ones. This layer's mean shift is negative from the blank and positive from the stack with no layer, so the calculation doesn't show which way it moves a threshold.", "threshold_shift_of_all_cells_V": {"mean": -0.082, "standard_error": 0.082, "cells": 128, "mean_from_the_stack_with_no_layer": 0.183}, "r2SCAN": {"vacuum_step_hafnia_less_silica_eV": -1.399, "slab_gap_eV": 4.115, "highest_filled_state_shares": {"O": 0.96, "Si": 0.02, "Hf": 0.01, "Ac": 0.0, "Al": 0.01}, "lowest_empty_state_shares": {"O": 0.4, "Si": 0.0, "Hf": 0.6, "Ac": 0.0, "Al": 0.0}, "threshold_shift_V": -0.016, "largest_force_left_eV_per_angstrom": 0.077, "dopants": {"Ac": {"effective_coordination_number": 4.58, "oxygen_bond_angstrom": 2.509, "share_of_its_oxygens_on_Si": 0.4, "share_of_its_oxygens_on_Hf": 0.5}, "Al": {"effective_coordination_number": 4.07, "oxygen_bond_angstrom": 1.792, "share_of_its_oxygens_on_Si": 0.38, "share_of_its_oxygens_on_Hf": 0.57}}, "Si_O_Si_bridges": 43, "oxygens_on_one_Si": 10, "O_O_bonds": 0}, "structure_from_the_learned_potentials": {"cell_angstrom": [10.5, 10.5, 29.0], "elements": "O O O O O Si Si O Si Si Si O Si Si O O O Si O Si Si O O Si Si Si O O O O O Si O O O O O O O O Si O O O Si O O O O O O O O Si O O O Si Si O Si Si Si O Si O Si O O O O O Hf O O O Hf O Hf O O O O O O O Hf O O O Hf Hf O O O O Hf O O O O O O Hf Hf O Hf O Hf O O Hf O O Hf Hf O O Hf O Hf O Hf O Hf O Hf O O Hf O Hf O O Hf O O O O O O O Hf Hf O O Ac O O O Al Al Al Al O Al O O Ac O O Al O O", "tags": "10101100000011110010110100110001001100111010000101011100101101001011011021122222121211221221222121211111111222211122211221121112221212122121121111111111111111111111", "positions_angstrom": [[10.404, 7.505, 10.993], [6.463, 9.793, 5.342], [9.437, 8.498, 13.549], [7.145, 3.904, 5.723], [8.43, 6.246, 12.427], [9.388, 0.766, 9.135], [5.062, 9.721, 6.18], [4.737, 3.018, 6.266], [2.286, 0.317, 6.26], [1.471, 7.931, 7.529], [6.609, 5.971, 8.615], [3.157, 4.156, 7.996], [0.862, 5.434, 14.366], [0.017, 8.479, 14.809], [1.391, 8.276, 9.096], [10.012, 4.609, 14.69], [5.326, 6.929, 8.24], [5.747, 4.28, 6.458], [2.138, 4.776, 15.153], [3.699, 2.698, 7.456], [0.585, 8.816, 10.383], [4.686, 2.286, 11.536], [3.79, 0.089, 5.624], [7.942, 5.17, 11.29], [8.681, 3.822, 6.291], [6.807, 9.943, 8.609], [10.068, 10.033, 9.966], [4.386, 8.764, 11.54], [4.597, 8.189, 6.07], [6.177, 4.528, 8.008], [0.676, 4.201, 8.635], [3.824, 1.952, 10.165], [8.748, 3.639, 7.911], [8.982, 10.395, 5.403], [0.709, 7.006, 14.848], [6.944, 5.858, 10.189], [1.889, 9.407, 6.971], [8.011, 6.479, 7.894], [9.768, 2.192, 9.834], [7.747, 0.682, 9.124], [2.16, 4.286, 9.285], [4.516, 2.015, 8.675], [8.971, 3.799, 18.062], [9.978, 0.842, 7.619], [9.97, 1.032, 6.003], [5.452, 10.163, 7.719], [8.366, 7.775, 5.58], [2.553, 2.964, 10.177], [2.732, 6.909, 7.276], [1.695, 9.322, 11.503], [0.962, 0.732, 5.395], [3.551, 0.319, 12.904], [3.376, 0.398, 10.31], [3.19, 9.88, 11.557], [9.45, 2.54, 5.644], [2.49, 1.681, 7.133], [6.894, 8.27, 12.487], [7.912, 9.303, 5.921], [5.988, 9.148, 11.49], [6.474, 9.08, 9.944], [9.066, 6.73, 6.635], [8.124, 7.592, 13.312], [4.341, 6.862, 6.931], [4.889, 5.607, 6.026], [5.003, 1.174, 12.692], [9.337, 5.275, 5.953], [9.746, 3.679, 9.188], [6.088, 0.168, 12.05], [0.046, 7.358, 6.965], [2.052, 5.581, 10.203], [9.366, 4.748, 10.444], [7.828, 9.237, 7.555], [9.536, 9.427, 22.118], [0.934, 4.228, 18.084], [9.056, 5.815, 16.741], [0.149, 0.677, 21.839], [6.868, 7.677, 23.209], [5.717, 2.427, 23.648], [4.277, 2.425, 22.129], [2.908, 9.419, 23.591], [6.626, 9.523, 19.358], [0.464, 5.928, 23.654], [9.028, 7.741, 18.246], [5.717, 5.93, 23.648], [1.063, 5.421, 12.775], [9.252, 2.284, 20.02], [6.869, 4.178, 23.214], [2.907, 5.922, 23.602], [3.98, 9.41, 19.932], [0.15, 4.176, 21.842], [9.534, 2.428, 22.121], [2.605, 7.667, 19.525], [2.871, 0.676, 21.643], [5.397, 4.175, 21.832], [2.908, 2.418, 23.607], [7.606, 7.057, 14.782], [9.535, 5.928, 22.117], [3.988, 2.487, 19.853], [0.465, 2.425, 23.658], [3.967, 2.685, 16.295], [4.882, 9.849, 15.882], [1.111, 0.569, 17.881], [9.215, 9.545, 19.955], [5.048, 2.474, 18.111], [10.388, 5.982, 18.389], [6.23, 0.98, 17.355], [10.424, 9.356, 18.249], [5.398, 7.674, 21.823], [4.28, 5.923, 22.128], [2.874, 7.663, 21.643], [8.156, 2.431, 23.586], [7.641, 7.748, 19.6], [9.583, 8.668, 16.164], [4.006, 5.973, 19.938], [1.617, 7.673, 23.228], [1.615, 4.172, 23.234], [8.125, 4.177, 21.629], [1.43, 5.974, 19.876], [5.187, 5.99, 18.034], [8.124, 0.681, 21.629], [6.865, 0.678, 23.212], [6.645, 6.018, 19.577], [2.533, 0.584, 19.561], [8.156, 9.428, 23.579], [2.47, 4.255, 19.576], [1.505, 2.378, 19.745], [7.824, 0.724, 19.526], [2.872, 4.165, 21.65], [0.466, 9.425, 23.655], [4.282, 9.424, 22.12], [8.987, 0.719, 17.844], [1.617, 0.673, 23.23], [10.211, 2.382, 16.289], [0.153, 7.678, 21.834], [7.669, 4.146, 19.513], [5.717, 9.427, 23.642], [8.157, 5.931, 23.581], [1.066, 7.641, 18.017], [8.127, 7.675, 21.626], [7.854, 3.099, 15.725], [6.657, 2.332, 19.652], [5.395, 0.677, 21.827], [0.002, 2.367, 18.362], [5.103, 9.43, 17.927], [9.172, 5.827, 19.981], [5.423, 1.639, 14.178], [2.729, 0.607, 15.588], [6.602, 7.632, 17.474], [4.949, 5.424, 15.957], [7.796, 0.341, 15.209], [8.653, 1.482, 16.142], [8.248, 7.412, 16.491], [0.712, 6.0, 11.235], [9.33, 4.053, 16.198], [3.573, 4.569, 17.922], [6.136, 0.566, 15.516], [3.769, 0.534, 17.97], [7.207, 4.05, 12.137], [6.68, 4.576, 14.386], [3.963, 7.739, 17.94], [1.402, 9.392, 19.754], [3.494, 4.401, 16.13], [1.103, 9.653, 14.848], [6.185, 4.154, 18.021]]}, "structure_after_r2SCAN": {"cell_angstrom": [10.5, 10.5, 29.0], "elements": "O O O O O Si Si O Si Si Si O Si Si O O O Si O Si Si O O Si Si Si O O O O O Si O O O O O O O O Si O O O Si O O O O O O O O Si O O O Si Si O Si Si Si O Si O Si O O O O O Hf O O O Hf O Hf O O O O O O O Hf O O O Hf Hf O O O O Hf O O O O O O Hf Hf O Hf O Hf O O Hf O O Hf Hf O O Hf O Hf O Hf O Hf O Hf O O Hf O Hf O O Hf O O O O O O O Hf Hf O O Ac O O O Al Al Al Al O Al O O Ac O O Al O O", "tags": "10101100000011110010110100110001001100111010000101011100101101001011011021122222121211221221222121211111111222211122211221121112221212122121121111111111111111111111", "positions_angstrom": [[10.238, 7.432, 10.853], [6.463, 9.793, 5.342], [9.161, 8.341, 13.39], [7.145, 3.904, 5.723], [8.253, 6.051, 12.41], [9.36, 0.759, 9.122], [5.062, 9.721, 6.18], [4.737, 3.018, 6.266], [2.286, 0.317, 6.26], [1.471, 7.931, 7.529], [6.609, 5.971, 8.615], [3.157, 4.156, 7.996], [0.526, 5.205, 14.155], [-0.276, 8.25, 14.65], [1.362, 8.264, 9.088], [9.682, 4.374, 14.469], [5.326, 6.929, 8.24], [5.747, 4.28, 6.458], [1.8, 4.512, 14.902], [3.699, 2.698, 7.456], [0.466, 8.752, 10.334], [4.604, 2.182, 11.481], [3.79, 0.089, 5.624], [7.885, 5.029, 11.205], [8.681, 3.822, 6.291], [6.807, 9.943, 8.609], [9.987, 9.995, 9.924], [4.23, 8.693, 11.322], [4.597, 8.189, 6.07], [6.177, 4.528, 8.008], [0.676, 4.201, 8.635], [3.74, 1.903, 10.114], [8.748, 3.639, 7.911], [8.982, 10.395, 5.403], [0.374, 6.761, 14.685], [6.918, 5.839, 10.173], [1.889, 9.407, 6.971], [8.011, 6.479, 7.894], [9.772, 2.173, 9.828], [7.719, 0.703, 9.108], [2.161, 4.3, 9.28], [4.516, 2.015, 8.675], [8.529, 3.51, 17.782], [9.978, 0.842, 7.619], [9.97, 1.032, 6.003], [5.452, 10.163, 7.719], [8.366, 7.775, 5.58], [2.514, 2.962, 10.154], [2.732, 6.909, 7.276], [1.55, 9.256, 11.467], [0.962, 0.732, 5.395], [3.41, 0.212, 12.78], [3.203, 0.371, 10.202], [3.045, 9.809, 11.421], [9.45, 2.54, 5.644], [2.49, 1.681, 7.133], [6.64, 8.043, 12.334], [7.912, 9.303, 5.921], [5.833, 9.036, 11.381], [6.463, 9.04, 9.895], [9.066, 6.73, 6.635], [7.857, 7.422, 13.199], [4.341, 6.862, 6.931], [4.889, 5.607, 6.026], [4.866, 1.048, 12.618], [9.337, 5.275, 5.953], [9.76, 3.645, 9.163], [5.952, 0.022, 12.018], [0.046, 7.358, 6.965], [2.001, 5.601, 10.178], [9.37, 4.745, 10.386], [7.828, 9.237, 7.555], [9.031, 9.22, 21.841], [0.488, 4.021, 17.825], [8.673, 5.575, 16.515], [-0.356, 0.47, 21.562], [6.362, 7.469, 22.932], [5.211, 2.22, 23.371], [3.772, 2.218, 21.852], [2.403, 9.211, 23.314], [6.176, 9.309, 19.121], [-0.041, 5.72, 23.377], [8.644, 7.519, 18.023], [5.212, 5.723, 23.371], [0.761, 5.229, 12.577], [8.8, 2.052, 19.752], [6.363, 3.97, 22.937], [2.402, 5.714, 23.325], [3.513, 9.201, 19.666], [-0.356, 3.968, 21.565], [9.028, 2.22, 21.844], [2.183, 7.458, 19.25], [2.366, 0.468, 21.366], [4.891, 3.968, 21.556], [2.403, 2.21, 23.33], [7.268, 6.907, 14.625], [9.03, 5.72, 21.84], [3.533, 2.327, 19.591], [-0.041, 2.217, 23.381], [3.661, 2.514, 16.092], [4.542, 9.73, 15.676], [0.74, 0.354, 17.635], [8.749, 9.35, 19.681], [4.669, 2.242, 17.908], [9.997, 5.802, 18.158], [5.935, 0.762, 17.227], [10.009, 9.164, 18.009], [4.893, 7.466, 21.546], [3.774, 5.716, 21.851], [2.369, 7.456, 21.366], [7.65, 2.223, 23.309], [7.197, 7.539, 19.323], [9.259, 8.448, 15.978], [3.546, 5.763, 19.68], [1.111, 7.465, 22.951], [1.11, 3.965, 22.957], [7.619, 3.97, 21.352], [0.985, 5.77, 19.632], [4.776, 5.792, 17.746], [7.619, 0.474, 21.352], [6.36, 0.47, 22.935], [6.202, 5.813, 19.312], [2.1, 0.372, 19.288], [7.65, 9.22, 23.302], [2.038, 4.058, 19.291], [1.069, 2.173, 19.497], [7.37, 0.523, 19.203], [2.367, 3.957, 21.373], [-0.04, 9.217, 23.378], [3.776, 9.216, 21.843], [8.639, 0.488, 17.574], [1.112, 0.466, 22.953], [9.923, 2.141, 16.036], [-0.353, 7.47, 21.557], [7.238, 3.94, 19.23], [5.211, 9.22, 23.365], [7.651, 5.724, 23.304], [0.681, 7.438, 17.759], [7.621, 7.468, 21.35], [7.566, 2.833, 15.452], [6.215, 2.14, 19.445], [4.889, 0.47, 21.55], [-0.413, 2.144, 18.128], [4.692, 9.221, 17.67], [8.719, 5.595, 19.704], [5.254, 1.569, 14.079], [2.299, 0.523, 15.369], [6.232, 7.431, 17.238], [4.61, 5.233, 15.704], [7.468, 0.067, 15.026], [8.376, 1.245, 15.85], [7.894, 7.196, 16.291], [0.501, 5.894, 11.058], [9.003, 3.818, 15.974], [3.112, 4.459, 17.633], [5.836, 0.399, 15.38], [3.404, 0.37, 17.742], [7.172, 3.799, 11.875], [6.43, 4.343, 14.109], [3.569, 7.537, 17.683], [0.955, 9.182, 19.51], [3.169, 4.211, 15.869], [0.813, 9.41, 14.687], [5.759, 3.942, 17.768]]}, "run_times": ["melt and quench of 2 cells with the learned potential PET-MAD, 64 runs (164 atoms): 2,962 to 7,570 s each on 4 vCPUs (AMD EPYC).", "r²SCAN relaxation, 128 runs (164 atoms): 256 to 1,338 s each on 16 vCPUs (AMD EPYC, Intel Xeon).", "HSE06 single point, 4 runs (164 atoms): 573 to 1,251 s each on 16 vCPUs (AMD EPYC, Intel Xeon)."]}